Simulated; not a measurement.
{"formula": "SrIrGeSi2", "space_group": "I4mm", "property": "orbital make-up of the electronic states", "method": {"name": "r²SCAN, with Löwdin's projections of the states", "program": "our DFT code", "known_error": "In our tests on 61 crystals, our DFT code and VASP agreed within 0.05 eV on a centre and 1 point on a share nine times in ten, but another choice of orbitals often changes a share by 10 to 60% of itself, and typically moves a centre by 0.1 eV, or by 0.3 for an early metal's d and 0.7 for a metal's p."}, "notes": ["Our DFT code projects the states on free atoms' orbitals, made orthogonal by Löwdin's method, and our own script averages over energy, so counts and shares are approximate.", "A shell's centre is the mean energy of the middle 80% of its filled states, over all its element's atoms, and its marks are the means around their 10% and 90% points. Its count includes its share of the bonds, so a formally empty shell has one too.", "Energies are from the Fermi level, and states are counted down to −12 eV, or −17 for Ge 4s, Ge 4p and Si 3p. A shell may have gaps between its marks, so its centre is a mean and needn't be a level. Weight in a distant band can pull a mark far out, and the centre too.", "Densities of states are of both spins, and are converged to about 5%, except beside narrow peaks and in dips. Those at the Fermi level are averaged over about 0.1 eV, so beside a steep edge they take in its tail.", "The rest of the states lies in shells that aren't named, such as most elements' outer s, or in no orbital, as between the atoms. Most metals' empty p shells aren't projected on, so their neighbours' counts and shares take in part of that weight.", "The empty d shell of Sr is projected on for the shares, and not for the counts.", "The d shell of Sr is wide enough to take in part of the neighbours' states, so its weight at the Fermi level can be too high.", "These states are calculated without spin–orbit coupling, which would split Ir 5d."], "structure": {"cell": {"a": 4.314, "c": 10.127}, "sites": [["Sr", "2a", 0, 0, 0], ["Ir", "2a", 0, 0, 0.3449], ["Ge", "2a", 0, 0, 0.5902], ["Si", "4b", 0, 0.5, 0.2449]], "relaxed_in": "r²SCAN", "starting_structure": "a calculated one from the Open Quantum Materials Database"}, "values": {"filled_shells": {"Ir 5d": {"electrons_per_atom": 8.2, "centre_eV": -3.36, "lower_mark_eV": -5.6, "upper_mark_eV": -1.3}, "Ge 4s": {"electrons_per_atom": 1.5, "centre_eV": -8.55, "lower_mark_eV": -11.2, "upper_mark_eV": -3.5}, "Ge 4p": {"electrons_per_atom": 3.0, "centre_eV": -3.24, "lower_mark_eV": -7.7, "upper_mark_eV": -0.8}, "Si 3p": {"electrons_per_atom": 2.8, "centre_eV": -3.69, "lower_mark_eV": -8.2, "upper_mark_eV": -0.7}}, "states_at_the_fermi_level_per_eV_per_atom": 0.35, "mean_states_per_eV_per_atom_in_ranges_from_the_fermi_level": {"−1.5 to 0 eV": 0.46, "−0.3 to 0 eV": 0.41, "0 to 0.3 eV": 0.29, "0 to 1.5 eV": 0.27}, "shares_at_the_fermi_level_percent": {"Si 3p": 28, "Ir 5d": 21, "Ge 4p": 18, "Sr 4d": 14, "Ge 4s": 2, "the rest": 17}, "states_at_the_fermi_level_per_eV_per_atom_of_its_element": {"Sr 4d": 0.24, "Ir 5d": 0.38, "Ge 4s": 0.031, "Ge 4p": 0.32, "Si 3p": 0.25}}, "ground_state": {"method": "r²SCAN", "program": "our DFT code", "energy_above_hull_meV_per_atom": 32, "magnetic_order": "none"}, "notes_on_the_results": {"notes": ["Within 1.5 eV of the Fermi level the density of states, per eV and atom and averaged over about 0.1 eV, is highest (0.52) at −0.85 eV. Within 1.5 eV of the Fermi level it is lowest (0.24) at the upper end of that range."]}, "run_times": {"this_property": ["Our DFT code, r²SCAN single point with density of states, 2 runs (5 atoms, 9×9×9 k-mesh, 17×17×17 k-mesh for the density of states): 38 s each on 4 vCPUs (AMD EPYC).", "Of these, the runs added for the analysis of the shells (methods run: r²SCAN) used 2.5 vCPU-minutes.", "Of these, the runs added for the analysis of the Fermi level (methods run: r²SCAN) used 2.5 vCPU-minutes.", "A calculation may also rest on runs that weren't added for it."]}}